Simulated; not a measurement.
{"formula": "Ac2HgIO8", "space_group": "C2/m", "property": "magnetic ground state among collinear orders", "method": {"name": "r²SCAN", "program": "dft", "known_error": "On oxides and halides that come out as metals without a U in our tests, it told rightly whether a magnet has a net moment or is an antiferromagnet in 25 of 44, and gave moments to 32 of 38 that have no magnetic order."}, "notes": ["The moments are spins alone, and a site's is that within a sphere whose radius is about 0.4 of its atom's shortest bond.", "A label such as O1 counts that element's sites, in the structure's order.", "The values with spin–orbit coupling rest on a further run, with no atom moved and the spins started along c. All the others leave it out.", "Without a U, r²SCAN can turn an insulating oxide or halide with moments into a metal.", "r²SCAN can give a metal moments that are too large, or that the real one lacks, and can choose the wrong order."], "caution": "Some of these results are doubtful; see the notes after them.", "structure": {"cell": {"a": 6.671, "b": 7.278, "c": 8.145, "beta": 94.42}, "sites": [["Hg", "2a", 0, 0, 0], ["Ac", "4i", 0.4502, 0, 0.7469], ["I", "2c", 0, 0, 0.5], ["O", "4i", 0.2686, 0, 0.4516], ["O", "4i", 0.2962, 0, 0.0163], ["O", "8j", 0.0672, 0.1752, 0.6646]], "relaxed_in": "r²SCAN", "starting_structure": "a calculated one from the Alexandria database"}, "values": {"magnetic_order": "ferromagnetic", "kind_of_order_is_decided_in_this_method": true, "net_moment_μB_per_formula_unit": 1.0, "magnetisation_T": 0.059, "site_moments_μB": {"O1": 0.14, "O2": 0.07, "O3": 0.13}, "spin_polarisation_at_fermi_level_percent": -93, "whole_band_gap_of_the_insulating_spin_eV": 3.31, "with_spin_orbit": {"net_spin_moment_μB_per_formula_unit": 0.98}, "without_it_on_the_same_k_points": {"net_spin_moment_μB_per_formula_unit": 1.0}, "list_of_orders": [{"order": "parallel spins", "energy_meV_per_magnetic_atom": 0}, {"order": "no moments", "energy_meV_per_magnetic_atom": 6.9}]}, "ground_state": {"method": "r²SCAN", "program": "dft", "energy_above_hull_meV_per_atom": 56}, "notes_on_the_results": {"notes": ["By their coarse meshes of k-points, the list's energies can be several meV off.", "The polarisation is averaged over about 0.1 eV, and is negative since it favours the minority spin.", "This is the lowest state found from seven collinear starts. The list's distances and energies, per magnetic atom, are from rougher runs with fewer k-points, on the structure relaxed from parallel spins. With the two compared states relaxed and with the full k-points, the best other state lies 6.9 meV per magnetic atom higher. The atoms that count as magnetic here are 3/4 of the O.", "The ground state's Fermi level lies about 0.5 eV below a gap of about 2.7 eV, with 1 hole between them for every 12 atoms. It is a half-metal, with its gap in the majority spin. The polarisation's average reaches an edge of that gap, so the polarisation isn't a half-metal's 100% in the other spin, and the crystal may only be near one."]}}